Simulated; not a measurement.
{"formula": "Pt6Cu5Au", "space_group": "Immm", "property": "optical response and colour of a metal", "method": {"name": "r²SCAN", "program": "dft", "known_error": "In our tests on 21 metals, its reflectance near 633 nm missed the measured one by 4 percentage points in the median, but by 19 to 28 in copper, TiN and AuAl₂, and in an earlier test by 38 in VN."}, "notes": ["The spectrum is that of independent particles, without local fields or spin–orbit coupling. The free electrons' damping isn't calculated, but taken as 0.1 eV. The transitions between bands are smeared by 0.1 eV, and their lifetimes, which would smooth peaks and dips, are left out.", "A reflectance is a flat surface's at normal incidence, and the colour is that of its mirror reflection in daylight. They and ε are means over polarisations. The film is free-standing and has that mean ε, and the sunlight is AM1.5G. The sphere is far smaller than the wavelength, and a value for a range is a mean over photon energy.", "r²SCAN puts the filled d bands of Cu too high, so any transitions from them begin too low, in a true metal by some tenths of an eV.", "The lowest plasmon is taken as the first energy at which ε₁ rises through zero with an ε₂ under 2, or under 5 if that zero is sharp."], "values": {"unscreened_plasma_energy_of_free_electrons_eV": 5.69, "least_unscreened_plasma_energy_over_polarisations_eV": 5.26, "polarisation_of_plasmon_and_onset": "along a", "lowest_plasmon_eV": null, "interband_onset_eV": null, "reflectance_percent": {"450 nm": 56, "550 nm": 63, "633 nm": 68, "650 nm": 69}, "permittivity_at_633_nm": {"ε1": -12, "ε2": 18}, "interband_ε2": {"0.5 eV": 77, "0.75 eV": 48, "1 eV": 35, "1.25 eV": 31, "1.5 eV": 25, "2 eV": 17, "3 eV": 12, "5 eV": 4.8}, "plasmonic_quality_−ε1/ε2_at_633_nm": 0.7, "colour_CIELAB": {"L*": 83, "a*": 2, "b*": 6, "C*": 7}, "sunlight_absorbed_by_an_opaque_piece_percent": 30, "daylight_through_a_10_nm_film_percent": 27, "width_of_hyperbolic_range_eV": 0.0, "absorption_of_a_small_sphere_in_water_um2_per_um3": {"400 to 700 nm": 18, "700 to 1350 nm": 3.6}, "mean_interband_ε2_from_800_to_2500_nm": 40}, "structure": {"cell": {"a": 3.91, "b": 7.339, "c": 11.695}, "sites": [["Pt", "4g", 0, 0.2303, 0], ["Pt", "8l", 0, 0.2611, 0.3307], ["Cu", "2b", 0, 0.5, 0.5], ["Cu", "4i", 0, 0, 0.1738], ["Cu", "4j", 0.5, 0, 0.3362], ["Au", "2c", 0.5, 0.5, 0]], "relaxed_in": "r²SCAN", "starting_structure": "a calculated one from the Alexandria database"}, "ground_state": {"method": "r²SCAN", "program": "dft", "energy_above_hull_meV_per_atom": 52, "magnetic_order": "none"}, "notes_on_the_results": {"notes": ["The free electrons' plasma energy is 5.69 eV (6.0 along a, 5.3 along b and 5.8 along c). The plasmon is given for light polarised along a, where the crystal conducts best. That polarisation's ε₁ first rises through zero at 5.49 eV, but with an ε₂ of 4.7 that is too damped to count as a plasmon. With such a loss a zero counts only if its width is under a fifth of its energy, and this one's width is 2.93 eV. That polarisation has no plasmon up to 24 eV.", "For light polarised along a, the ε₂ of the transitions between bands is already over 1 at 0.3 eV, the lowest energy that is looked at, so no onset is given.", "The absorption of a small sphere of it in water has no strong, clear peak between 0.5 and 5 eV, but rises to 88 μm² per μm³ by 5 eV. The sphere's plasmon needs ε₁ near −3.5 and a small ε₂.", "From 5.40 eV to 6.87 eV, ε₁ is negative for one polarisation and positive for another. But to count as hyperbolic it has to be larger in size than ε₂ in both, and no such range is 0.05 eV wide. Within that stretch it comes nearest at 6.56 eV, where ε is −0.27 + 4.6i along a, 0.58 + 4.6i along b and −0.21 + 4.5i along c."]}, "run_times": {"this_property": ["r²SCAN single point with independent-particle optics (12 atoms, 432 k-points, 197 bands, k·p interpolation between the k-points): 6.0 min on 4 vCPUs (Intel Xeon)."]}}